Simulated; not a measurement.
{"material": "amorphous SiO₂/largely crystalline HfO₂ with an oxide layer of 75% Ba and 25% W", "family": "dipole layers between amorphous silica and largely crystalline hafnia", "design": {"dopant": "W", "codopant": "Ba", "share": 75}, "added_cations_1e14_per_cm2": {"Ba": 5.44, "W": 1.81}, "method": "Learned potentials made this structure. NEP89 quenched the two films, and PET-MAD relaxed them, and then, with every mass set to 25 u, melted the middle of the stack at 5000 K, held it at 3200 K for 4.5 ps, cooled it to 1400 K in 9 ps and then to 100 K, and relaxed it. r²SCAN at 500 eV (PAW, Γ point, dipole correction) then relaxed it for up to 12 steps, towards 0.12 eV/Å. Atoms tagged 0 stayed where the potentials put them, and those tagged 2 moved as one body. The undoped stacks' and crystalline oxides' values were calculated beforehand in the DFT code, with the same PAW files. A threshold shift is the vacuum step of a blank, which is the same stack with a layer of HfO₂, less this stack's.", "check_against_measurements": "This method missed its check: for six elements, differences between mean shifts were 0.32 V off, where 0.25 was allowed and predicting no change gives 0.44. That supports a large change's direction, and not its size. The other quantities are unchecked. No measured shift was compared for Ba. No measured shift was compared for W.", "limits": "There is no silicon channel, gate metal or fixed charge, and the layer was put at the interface by hand. The potentials have no explicit long-range electrostatics. PET-MAD's energies favour large dipoles more than r²SCAN's do, so it probably exaggerates differences between layers. The slab's free faces can set its gap. The melt's height is fixed by an assumed volume for each oxide, which the added thickness mostly repeats.", "note": "This is one small glass. Its step scatters from glass to glass by 0.6 to 1.2 V, depending on the layer, so only the mean of many is a prediction. A state's shares are as the DFT code divides it among the atoms, and another division would give other shares.", "zero_of_the_shifts": "The blank only adds HfO₂ to HfO₂, which should shift nothing, yet its vacuum step lies 0.26 ± 0.05 V from that of the stack with no layer, for an unknown cause. So the zero of these shifts is unsure by about that much, and those from the blank were mostly more negative than the measured ones.", "threshold_shift_of_all_cells_V": {"mean": -1.109, "standard_error": 0.077, "cells": 126, "mean_from_the_stack_with_no_layer": -0.844}, "r2SCAN": {"vacuum_step_hafnia_less_silica_eV": -1.06, "slab_gap_eV": 4.399, "highest_filled_state_shares": {"Si": 0.05, "O": 0.93, "Hf": 0.0, "Ba": 0.02, "W": 0.0}, "lowest_empty_state_shares": {"Si": 0.0, "O": 0.4, "Hf": 0.6, "Ba": 0.0, "W": 0.0}, "threshold_shift_V": -0.556, "largest_force_left_eV_per_angstrom": 0.096, "dopants": {"Ba": {"effective_coordination_number": 5.51, "oxygen_bond_angstrom": 2.687, "share_of_its_oxygens_on_Si": 0.37, "share_of_its_oxygens_on_Hf": 0.44}, "W": {"effective_coordination_number": 3.97, "oxygen_bond_angstrom": 1.78, "share_of_its_oxygens_on_Si": 0.0, "share_of_its_oxygens_on_Hf": 0.12}}, "Si_O_Si_bridges": 45, "oxygens_on_one_Si": 6, "O_O_bonds": 0}, "structure_from_the_learned_potentials": {"cell_angstrom": [10.5, 10.5, 30.0], "elements": "Si O Si O O O O O O Si O O O O Si Si O Si O Si O O O O Si O Si Si O O Si O O Si Si Si O O O Si O Si O O O Si Si Si Si O O O O O O O O O O O Si Si O O Si O O Si O O O O Hf O O O O O O O O O O O Hf Hf Hf O Hf O O O O O Hf Hf O O Hf O Hf O O O Hf O O O O Hf Hf O O Hf O O O O Hf Hf O O Hf Hf O O Hf O O Hf O O O Hf Hf O O O Hf O Hf O Hf O O Ba O Ba O W O Ba O Ba O Ba O O W O O O O Ba", "tags": "11101010110010101110000110000110000010011010110111100110111000100001110011112122211211121222111221212222121122212221211121121112211112211221222211111111111111111111", "positions_angstrom": [[4.958, 9.497, 11.385], [10.325, 1.18, 10.39], [2.357, 8.677, 11.54], [9.895, 1.526, 6.193], [3.647, 2.124, 12.839], [2.95, 8.216, 5.471], [3.894, 8.575, 12.212], [3.954, 6.67, 8.896], [6.323, 3.074, 12.613], [9.837, 1.317, 11.958], [7.539, 0.433, 5.424], [5.524, 9.154, 5.396], [1.613, 7.201, 11.686], [8.316, 4.594, 7.836], [7.869, 9.458, 11.473], [4.426, 3.384, 8.719], [2.744, 4.32, 13.931], [7.218, 4.591, 8.996], [2.16, 2.132, 10.541], [0.412, 2.685, 6.736], [1.203, 8.597, 7.382], [1.874, 0.763, 8.36], [1.94, 2.366, 6.32], [7.412, 6.046, 9.753], [8.284, 6.303, 11.107], [10.326, 4.081, 6.171], [7.068, 9.426, 5.866], [8.041, 10.284, 8.466], [0.317, 2.795, 8.365], [5.316, 8.67, 10.035], [3.401, 2.914, 14.304], [9.375, 7.399, 7.416], [2.1, 6.208, 6.965], [9.219, 7.242, 5.799], [4.06, 9.236, 6.125], [2.875, 1.327, 7.17], [0.316, 1.605, 13.159], [3.12, 4.274, 8.39], [8.546, 5.795, 5.474], [7.543, 3.532, 11.748], [6.383, 9.625, 12.168], [1.636, 7.568, 6.192], [7.753, 5.166, 12.161], [5.764, 4.244, 8.365], [7.488, 3.481, 10.127], [3.633, 1.93, 11.224], [8.265, 1.59, 6.301], [4.053, 8.27, 9.107], [0.618, 6.768, 10.488], [4.505, 2.989, 10.311], [7.699, 10.059, 9.993], [0.289, 7.352, 5.266], [3.415, 0.221, 6.126], [9.869, 5.916, 11.056], [2.735, 8.772, 9.914], [9.588, 9.929, 8.13], [8.875, 2.669, 12.092], [4.355, 0.463, 11.053], [8.858, 10.476, 12.251], [7.849, 1.303, 7.88], [10.303, 8.498, 8.18], [2.657, 5.803, 8.44], [1.424, 5.848, 9.46], [7.112, 9.356, 7.498], [8.732, 4.411, 6.292], [4.313, 8.902, 7.677], [8.168, 8.371, 5.265], [1.028, 1.716, 9.427], [10.483, 8.05, 9.719], [8.197, 7.873, 11.517], [4.19, 2.051, 7.816], [7.878, 3.098, 5.8], [5.829, 1.933, 20.533], [0.708, 6.472, 21.007], [4.437, 8.424, 20.679], [2.708, 0.874, 18.97], [0.691, 4.367, 24.734], [4.194, 5.914, 21.104], [4.192, 4.368, 24.734], [0.692, 9.616, 24.735], [9.444, 1.958, 22.725], [4.154, 0.725, 21.124], [5.854, 5.963, 19.034], [7.692, 9.615, 24.734], [1.853, 2.45, 17.279], [2.566, 7.197, 20.564], [7.609, 4.857, 18.757], [4.193, 9.616, 24.735], [4.087, 9.923, 19.424], [5.943, 9.933, 22.915], [5.94, 1.96, 22.725], [9.443, 9.933, 22.914], [5.704, 0.582, 19.134], [7.632, 1.063, 21.101], [9.353, 1.929, 20.551], [2.441, 8.466, 24.306], [4.189, 7.176, 24.672], [0.916, 0.609, 17.183], [9.443, 3.216, 24.307], [10.134, 8.602, 19.131], [4.193, 5.801, 23.204], [7.694, 4.366, 24.735], [7.695, 7.174, 24.675], [4.194, 1.926, 24.682], [9.325, 7.26, 20.403], [2.442, 4.685, 22.916], [2.614, 1.958, 15.356], [2.229, 8.252, 16.29], [9.443, 4.68, 22.912], [5.943, 3.216, 24.308], [9.443, 8.465, 24.306], [7.678, 5.943, 21.088], [0.692, 7.174, 24.679], [4.194, 0.554, 23.209], [2.436, 7.212, 22.721], [9.192, 6.04, 18.861], [0.693, 1.925, 24.681], [4.073, 3.247, 20.678], [6.075, 7.215, 20.643], [5.699, 3.015, 16.882], [2.444, 1.963, 22.727], [7.204, 4.29, 16.908], [0.714, 10.272, 18.975], [2.442, 3.218, 24.31], [2.793, 6.048, 18.943], [4.525, 6.656, 15.753], [2.437, 2.063, 20.592], [5.944, 4.683, 22.917], [5.943, 7.209, 22.723], [4.233, 4.703, 19.292], [6.006, 3.36, 19.055], [9.471, 0.79, 19.01], [8.536, 3.492, 19.849], [7.694, 0.551, 23.208], [0.692, 5.803, 23.205], [1.345, 3.059, 19.327], [7.025, 7.194, 14.081], [7.692, 1.924, 24.677], [0.694, 0.553, 23.208], [7.56, 8.39, 20.19], [7.695, 5.8, 23.206], [9.446, 7.208, 22.723], [5.942, 8.466, 24.305], [2.444, 9.937, 22.918], [0.735, 0.822, 20.991], [5.148, 5.497, 13.473], [4.444, 9.45, 14.973], [0.208, 4.123, 13.955], [1.516, 9.813, 12.169], [8.305, 7.56, 15.238], [0.72, 3.756, 16.495], [1.086, 10.216, 14.638], [7.66, 7.382, 16.868], [7.658, 9.873, 17.883], [4.897, 3.159, 14.989], [0.744, 6.143, 17.338], [8.746, 9.298, 15.162], [9.762, 6.511, 15.032], [4.005, 8.273, 16.198], [6.509, 1.35, 16.524], [4.732, 8.837, 17.79], [3.746, 3.474, 17.674], [2.219, 8.903, 19.548], [6.36, 0.958, 14.095]]}, "structure_after_r2SCAN": {"cell_angstrom": [10.5, 10.5, 30.0], "elements": "Si O Si O O O O O O Si O O O O Si Si O Si O Si O O O O Si O Si Si O O Si O O Si Si Si O O O Si O Si O O O Si Si Si Si O O O O O O O O O O O Si Si O O Si O O Si O O O O Hf O O O O O O O O O O O Hf Hf Hf O Hf O O O O O Hf Hf O O Hf O Hf O O O Hf O O O O Hf Hf O O Hf O O O O Hf Hf O O Hf Hf O O Hf O O Hf O O O Hf Hf O O O Hf O Hf O Hf O O Ba O Ba O W O Ba O Ba O Ba O O W O O O O Ba", "tags": "11101010110010101110000110000110000010011010110111100110111000100001110011112122211211121222111221212222121122212221211121121112211112211221222211111111111111111111", "positions_angstrom": [[4.958, 9.54, 11.392], [10.27, 1.248, 10.366], [2.357, 8.729, 11.547], [9.895, 1.526, 6.193], [3.549, 2.183, 12.838], [2.95, 8.216, 5.471], [3.897, 8.602, 12.209], [3.954, 6.67, 8.896], [6.156, 3.262, 12.596], [9.769, 1.389, 11.927], [7.539, 0.433, 5.424], [5.524, 9.154, 5.396], [1.602, 7.259, 11.698], [8.316, 4.594, 7.836], [7.87, 9.498, 11.486], [4.426, 3.384, 8.719], [2.553, 4.455, 13.723], [7.213, 4.618, 8.992], [2.135, 2.143, 10.523], [0.412, 2.685, 6.736], [1.203, 8.597, 7.382], [1.874, 0.763, 8.36], [1.94, 2.366, 6.32], [7.414, 6.079, 9.744], [8.275, 6.342, 11.106], [10.326, 4.081, 6.171], [7.068, 9.426, 5.866], [8.041, 10.284, 8.466], [0.317, 2.795, 8.365], [5.307, 8.697, 10.046], [3.196, 3.082, 14.214], [9.375, 7.399, 7.416], [2.1, 6.208, 6.965], [9.219, 7.242, 5.799], [4.06, 9.236, 6.125], [2.875, 1.327, 7.17], [0.286, 1.795, 13.06], [3.12, 4.274, 8.39], [8.546, 5.795, 5.474], [7.433, 3.602, 11.763], [6.384, 9.712, 12.162], [1.636, 7.568, 6.192], [7.758, 5.214, 12.171], [5.764, 4.244, 8.365], [7.455, 3.529, 10.144], [3.591, 1.964, 11.23], [8.265, 1.59, 6.301], [4.053, 8.275, 9.113], [0.626, 6.794, 10.496], [4.481, 2.998, 10.307], [7.703, 10.065, 9.992], [0.289, 7.352, 5.266], [3.415, 0.221, 6.126], [9.866, 5.953, 11.065], [2.734, 8.784, 9.916], [9.588, 9.929, 8.13], [8.671, 2.621, 12.138], [4.339, 0.504, 11.088], [8.917, 10.474, 12.236], [7.849, 1.303, 7.88], [10.303, 8.498, 8.18], [2.657, 5.803, 8.44], [1.437, 5.866, 9.481], [7.112, 9.356, 7.498], [8.732, 4.411, 6.292], [4.313, 8.902, 7.677], [8.168, 8.371, 5.265], [1.011, 1.72, 9.42], [10.483, 8.063, 9.718], [8.183, 7.906, 11.527], [4.19, 2.051, 7.816], [7.878, 3.098, 5.8], [5.472, 2.336, 20.444], [0.364, 6.881, 20.913], [4.092, 8.833, 20.594], [2.364, 1.27, 18.868], [0.336, 4.81, 24.644], [3.849, 6.318, 21.004], [3.838, 4.811, 24.644], [0.338, 10.06, 24.645], [9.09, 2.401, 22.635], [3.797, 1.131, 21.025], [5.511, 6.367, 18.929], [7.338, 10.058, 24.644], [1.569, 2.781, 17.175], [2.224, 7.601, 20.47], [7.268, 5.257, 18.642], [3.839, 10.059, 24.644], [3.743, 10.322, 19.337], [5.589, 10.376, 22.825], [5.586, 2.403, 22.635], [9.089, 10.376, 22.824], [5.334, 1.018, 19.015], [7.274, 1.499, 20.999], [9.008, 2.338, 20.451], [2.087, 8.909, 24.215], [3.835, 7.619, 24.582], [0.59, 0.944, 17.078], [9.089, 3.659, 24.217], [9.78, 8.996, 19.038], [3.838, 6.244, 23.114], [7.34, 4.81, 24.645], [7.34, 7.617, 24.585], [3.84, 2.369, 24.591], [8.975, 7.654, 20.315], [2.088, 5.128, 22.826], [2.369, 2.199, 15.298], [1.988, 8.497, 16.221], [9.089, 5.123, 22.822], [5.588, 3.659, 24.218], [9.089, 8.908, 24.216], [7.323, 6.351, 20.999], [0.338, 7.617, 24.588], [3.84, 0.997, 23.119], [2.082, 7.655, 22.631], [8.853, 6.436, 18.784], [0.339, 2.368, 24.59], [3.715, 3.654, 20.567], [5.722, 7.608, 20.552], [5.422, 3.297, 16.844], [2.09, 2.406, 22.636], [6.894, 4.608, 16.814], [0.36, 10.666, 18.887], [2.088, 3.661, 24.219], [2.467, 6.461, 18.84], [4.311, 6.918, 15.716], [2.085, 2.467, 20.495], [5.59, 5.126, 22.826], [5.589, 7.652, 22.633], [3.9, 5.106, 19.183], [5.689, 3.776, 18.993], [9.124, 1.185, 18.922], [8.238, 3.902, 19.716], [7.34, 0.994, 23.117], [0.338, 6.246, 23.115], [0.995, 3.437, 19.208], [6.796, 7.38, 13.982], [7.338, 2.367, 24.587], [0.34, 0.996, 23.118], [7.204, 8.788, 20.109], [7.34, 6.243, 23.115], [9.092, 7.652, 22.633], [5.588, 8.909, 24.214], [2.089, 10.38, 22.827], [0.388, 1.234, 20.902], [4.956, 5.664, 13.426], [4.22, 9.697, 14.929], [0.015, 4.361, 13.82], [1.535, 9.886, 12.162], [8.019, 7.852, 15.162], [0.46, 4.078, 16.341], [0.888, 10.42, 14.595], [7.363, 7.649, 16.787], [7.337, 10.196, 17.824], [4.651, 3.399, 14.94], [0.407, 6.444, 17.276], [8.334, 9.618, 15.066], [9.54, 6.899, 14.965], [3.764, 8.526, 16.158], [6.267, 1.657, 16.463], [4.433, 9.171, 17.748], [3.437, 3.811, 17.591], [1.874, 9.312, 19.478], [6.124, 1.138, 14.063]]}, "run_times": ["melt and quench of 2 cells with the learned potential PET-MAD, 64 runs (164 atoms): 1,806 to 5,911 s each on 4 vCPUs (AMD EPYC, Intel Xeon).", "r²SCAN relaxation, 127 runs (164 atoms): 127 to 850 s each on 16 vCPUs (AMD EPYC, Intel Xeon).", "HSE06 single point, 4 runs (164 atoms): 457 to 719 s each on 16 vCPUs (AMD EPYC)."]}